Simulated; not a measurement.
{"formula": "Mg2CdTe3", "space_group": "Cc", "property": "point defect", "of": {"defect": "Te on Cd's site"}, "method": {"name": "HSE06 supercell at one k-point, with the atoms held where r²SCAN+rVV10 left them after a search in PBEsol, and corrected for its size", "program": "VASP 6.6.1, with our DFT code for the band gap and the permittivities, and pydefect 0.10.1 for the correction", "known_error": "This sort of defect wasn't checked systematically, but donors' levels deeper than 0.1 eV were 0.3 eV from measured ones on average, and anion vacancies' 0.5 eV."}, "notes": ["Charges from +4 to −2 were calculated, in a supercell of 48 atoms whose images lie 12.1 Å apart. There, at one mean-value k-point, away from Γ, VASP relaxed 28 defect structures with PBEsol, and then, with r²SCAN+rVV10, the best at each charge that the defect held. A relaxation stops, often at its first step in the second functional, once it is predicted to gain under 4 meV more in the first or 8 meV in the second, and that gain is counted. One that runs out of steps may have up to 50 meV left. The size correction (after Kumagai and Oba) uses a static permittivity of 8.1 to 8.2 by axis.", "The remaining notes are on the crystal's structure and ground state.", "The gap in r²SCAN+rVV10 is typically 20 to 30% too narrow, by our tests.", "With spin–orbit coupling a gap in r²SCAN+rVV10 is usually too narrow, so it needn't be nearer the real one than the gap without."], "caution": "Some of these results are doubtful; see the notes after them.", "values": {"host_band_gap_eV": 2.71, "stable_charges": [2, 1, 0, -2], "further_charges_may_be_stable": true, "transition_levels": [{"charges": "+2/+1", "above_valence_band_eV": 0.34, "below_conduction_band_eV": 2.37}, {"charges": "+1/0", "above_valence_band_eV": 0.71, "below_conduction_band_eV": 2.0}, {"charges": "0/-2", "above_valence_band_eV": 1.87, "below_conduction_band_eV": 0.84}]}, "structure": {"cell": {"a": 7.914, "b": 13.713, "c": 7.921, "beta": 109.45}, "sites": [["Mg", "4a", 0, 0.0831, 0], ["Mg", "4a", 0.0017, 0.2495, 0.5001], ["Cd", "4a", 0.0016, 0.4161, 1.0007], ["Te", "4a", 0.3733, 0.0853, 0.122], ["Te", "4a", 0.3748, 0.2524, 0.6272], ["Te", "4a", 0.3806, 0.4166, 0.1272]], "relaxed_in": "r²SCAN+rVV10", "starting_structure": "a calculated one from the Alexandria database"}, "ground_state": {"method": "r²SCAN+rVV10", "program": "our DFT code", "energy_above_hull_meV_per_atom": 2, "magnetic_order": "none"}, "notes_on_the_results": {"notes": ["VASP then ran HSE06 on five of the defect's structures and on the perfect cell, with the atoms held. Those are the states that were stable in r²SCAN or might become so, and the hybrid hasn't tested any other charge. The valence-band top is the perfect cell's highest level, moved by r²SCAN's step from its k-point to the true top, and the gap of 2.7 eV is HSE06's by our DFT code. These values leave out spin–orbit coupling, which narrows the ground state's gap by 0.26 eV.", "As the Fermi level rises through the gap, the defect's charge goes from +2 to +1, then 0, then −2. (+2/+1) lies 0.34 eV above the valence-band top and 2.37 eV below the conduction-band bottom. (+1/0) lies 0.71 eV above the valence-band top and 2.00 eV below the conduction-band bottom. (0/−2) lies 1.87 eV above the valence-band top and 0.84 eV below the conduction-band bottom. It takes more than one electron at once, but there the charge −1 lies 0.02 eV higher, so near that a negative U isn't shown.", "Counting from the valence-band top, the study from r²SCAN+rVV10's energies, in the same gap, has (+2/+1) at 0.31 eV; (+1/0) at 0.78 eV; (0/−1) at 1.81 eV; (−1/−2) at 1.86 eV.", "At a charge of +2, it has 4 Te at 2.94 to 2.99 Å, where Cd had 4 Te at 2.83 Å. At a charge of +1, with one unpaired electron and 91% of the atoms' spin on two Te, it has 4 Te at 2.93 to 3.38 Å, where Cd had 4 Te at 2.83 Å, and lies 0.7 Å off the site. At a charge of 0, it has 3 Te at 2.95 Å, where Cd had 4 Te at 2.83 Å (of which 1 Te is now 3.74 Å away), and lies 1.1 Å off the site. At a charge of −2, it has 2 Te at 2.83 to 3.19 Å and 2 Mg at 2.90 Å, where Cd had 4 Te at 2.83 Å (of which 2 Te are now 3.89 to 3.92 Å away), and lies 1.8 Å off the site, and one Te atom has moved 1.4 Å away from the defect's site.", "Places off the site weren't searched at a charge of +4, and so small an ion may lie lower at one. Only the nearest neighbours are listed, so longer bonds may be left out.", "HSE06 often makes so wide a gap too narrow, by a few tenths of an eV or, in the widest, by over 2 eV, so levels may lie further from one edge or both than is given, and one just inside the true gap may be missed."]}, "run_times": {"this_property": ["Our DFT code, r²SCAN single point, 2 runs (12 atoms): 36 s (3×3×3 k-mesh) and 56 s (96 k-points) on 4 vCPUs (Intel Xeon Platinum 8488C).", "Our DFT code, r²SCAN single point with band energies, 3 runs (12 atoms): from 12 s (3×3×3 k-mesh, bands at 5 k-points) to 37 s (3×3×3 k-mesh, bands at 80 k-points) on 4 vCPUs (AMD EPYC), summing to 81 s.", "Our DFT code, HSE06 single point with band energies (12 atoms, 3×3×3 k-mesh, bands at 1 k-point): 86 s on 16 vCPUs (AMD EPYC).", "Our DFT code, r²SCAN DFPT Γ-point phonons, permittivity and Born charges with their ground state (12 atoms, 36 k-points, further k-points of its own for the field's response): 77 s on 16 vCPUs (AMD EPYC).", "pydefect, finite-size charge corrections, 29 runs: 2 to 3 s each on 4 vCPUs, summing to 68 s.", "Its runs, timed or not, include those on the perfect crystal, and the semilocal search for the defect's structures."]}}